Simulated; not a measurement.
{"formula": "MnPdPtO6", "space_group": "P-31c", "property": "Bader charges", "method": {"name": "r²SCAN, with Bader's analysis of the density", "program": "our DFT code", "known_error": "In our tests on over 100 crystals, our DFT code's and VASP's mean charges of an element differed by 0.01 e in the median, and by about 0.3 e at most, in perchlorates, where our DFT code's match a calculation with all the electrons."}, "notes": ["A Bader charge is not an oxidation state: in a salt it's usually smaller, and in an alloy it also counts how the atoms share the space.", "Our own script averages the atoms' charges, and gives any maximum of the density on a bond between two like atoms of a non-metal or metalloid to those atoms.", "The values leave out spin–orbit coupling.", "The remaining notes are on the crystal's structure and ground state.", "r²SCAN can choose the wrong magnetic order, or give one to a crystal that really has none."], "caution": "The crystal's structure or ground state is in some doubt; see the notes after the results.", "structure": {"cell": {"a": 5.022, "c": 8.227}, "sites": [["Mn", "2b", 0, 0, 0], ["Pd", "2c", "1/3", "2/3", 0.25], ["Pt", "2d", "2/3", "1/3", 0.25], ["O", "12i", -0.0001, 0.3311, 0.6198]], "relaxed_in": "r²SCAN", "starting_structure": "a calculated one from the Alexandria database"}, "values": {"mean_charges_e": {"Mn": 1.98, "Pd": 1.54, "Pt": 1.73, "O": -0.88}, "mean_basin_volumes_Å3": {"Mn": 7.2, "Pd": 10.5, "Pt": 11.8, "O": 10.1}}, "ground_state": {"method": "r²SCAN", "program": "our DFT code", "energy_above_hull_meV_per_atom": 139, "magnetic_order": "antiferromagnetic"}, "notes_on_the_results": {"notes": ["The remaining notes are on the crystal's structure and ground state.", "A non-collinear magnetic order, of which none was calculated, is likely to be lower.", "The ground state's band edges weren't searched for again with spin–orbit coupling, so its gap with that may be too wide.", "Without a U, the gap in r²SCAN of a compound with moments on an open d shell can be several times too narrow."]}, "run_times": {"this_property": ["Our DFT code, r²SCAN single point with Bader charges (36 atoms, 192 k-points, spin-polarised): 74 s on 16 vCPUs (Intel Xeon)."]}}